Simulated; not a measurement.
{"formula": "Co3Rh4", "space_group": "I4/mmm", "property": "Bader charges", "method": {"name": "r²SCAN, with Bader's analysis of the density", "program": "our DFT code", "known_error": "In our tests on over 100 crystals, our DFT code's and VASP's mean charges of an element differed by 0.01 e in the median, and by about 0.3 e at most, in perchlorates, where our DFT code's match a calculation with all the electrons."}, "notes": ["Sites are numbered by element in the order of the structure's list, and are given only where an element's atoms differ by 0.05 e or more.", "A Bader charge is not an oxidation state: in a salt it's usually smaller, and in an alloy it also counts how the atoms share the space.", "Our own script averages the atoms' charges, and gives any maximum of the density on a bond between two like atoms of a non-metal or metalloid to those atoms.", "Electrons between the atoms, as in an electride, count as an atom's unless the density has a maximum there.", "The remaining notes are on the crystal's structure and ground state.", "r²SCAN puts the magnetic metals Cr, Fe and Co too low in energy beside many of their compounds, so one that has been made can seem unstable, most of all where that element is among its competing phases.", "r²SCAN can give a metal moments that are too large, or that the real one lacks, and can choose the wrong order."], "caution": "The crystal's structure or ground state is in some doubt; see the notes after the results.", "values": {"mean_charges_e": {"Co": 0.26, "Rh": -0.2}, "charges_of_unlike_sites_e": {"Co1": 0.39, "Co2": 0.2}, "mean_basin_volumes_Å3": {"Co": 10.4, "Rh": 14.7}}, "structure": {"cell": {"a": 2.718, "c": 24.344}, "sites": [["Co", "2a", 0, 0, 0], ["Co", "4e", 0, 0, 0.2792], ["Rh", "4e", 0, 0, 0.151], ["Rh", "4e", 0, 0, 0.4296]], "relaxed_in": "r²SCAN", "starting_structure": "a calculated one from the Alexandria database"}, "ground_state": {"method": "r²SCAN", "program": "our DFT code", "energy_above_hull_meV_per_atom": 60, "magnetic_order": "ferromagnetic"}, "notes_on_the_results": {"notes": ["The remaining notes are on the crystal's structure and ground state.", "The ground state leaves out spin–orbit coupling, which is strong on Rh, and can change or remove the moments, and with them the order and any gap."]}, "run_times": {"this_property": ["Our DFT code, r²SCAN single point with Bader charges (7 atoms, 968 k-points, spin-polarised): 2.2 min on 4 vCPUs (Intel Xeon)."]}}